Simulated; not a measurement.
{"formula": "Ag2CdI2Br2", "space_group": "Pmn2_1", "property": "electric field gradients and quadrupole couplings", "method": {"name": "r²SCAN+rVV10", "program": "dft", "known_error": "In our tests on 74 crystals, 83 quadrupole couplings of various elements lay typically 10% from the measured ones, and within 25% four times in five, though small ones can be far off."}, "notes": ["The gradients are for atoms at rest. Vzz is the tensor's principal value of largest size. A coupling is the size of eQVzz/h, for the isotope's tabulated quadrupole moment Q (Stone, IAEA, INDC(NDS)-0833, 2021). A site's number counts its element's sites in the structure's order.", "Spin–orbit coupling is left out, which can move the gradients at and beside I. In our tests it moved some heavy elements' by next to nothing, and Bi's in Bi₂Se₃ by over half.", "The remaining notes are on the crystal's structure and ground state.", "r²SCAN+rVV10 puts Cu's and Ag's filled d levels too high, so such a compound's gap is typically 1 to 2 eV too narrow, and can close.", "With spin–orbit coupling a gap in r²SCAN+rVV10 is usually too narrow, so it needn't be nearer the real one than the gap without."], "caution": "Some of these results are doubtful; see the notes after them.", "values": {"sites": {"Ag": {"Vzz_1e21_V_per_m2": -1.72, "asymmetry": 0.99}, "Cd": {"Vzz_1e21_V_per_m2": 1.63, "asymmetry": 0.85}, "I1": {"Vzz_1e21_V_per_m2": 18.4, "asymmetry": 0.87, "isotope": "127I", "quadrupole_coupling_size_MHz": 307, "highest_NQR_line_MHz": 82.8}, "I2": {"Vzz_1e21_V_per_m2": 23.9, "asymmetry": 0.96, "isotope": "127I", "quadrupole_coupling_size_MHz": 398, "highest_NQR_line_MHz": 106}, "Br": {"Vzz_1e21_V_per_m2": -16.4, "asymmetry": 0.78, "Vzz_axis": "at 82° to its shortest bond (to Cd)", "isotope": "79Br", "quadrupole_coupling_size_MHz": 123, "highest_NQR_line_MHz": 67.2}}}, "structure": {"cell": {"a": 8.938, "b": 7.37, "c": 7.172}, "sites": [["Ag", "4b", 0.2492, 0.1738, 0], ["Cd", "2a", 0, 0.6707, 0.024], ["I", "2a", 0, 0.3225, 0.1814], ["I", "2a", 0, 0.6392, 0.6358], ["Br", "4b", 0.2524, 0.8244, 0.1258]], "relaxed_in": "r²SCAN+rVV10", "starting_structure": "a calculated one, made by putting other elements into a structure from the Materials Project or the Crystallography Open Database and relaxing it with the learned potential PET-OMat"}, "ground_state": {"method": "r²SCAN+rVV10", "program": "dft", "energy_above_hull_meV_per_atom": 77, "magnetic_order": "none"}, "notes_on_the_results": {"notes": ["By Löwdin's projections, Br's p orbital along the axis of Vzz holds 1.93 electrons, and the two across it 1.83 each on average. These counts move charge from anions to cations, so they compare only between sites with like neighbours, and to about 0.03 electron. In our tests an imbalance of under 0.2 electron followed the gradient poorly.", "Where the asymmetry is near 1, Vzz's sign and axis say little."]}, "run_times": {"this_property": ["r²SCAN+rVV10 single point with electric field gradients (14 atoms, 96 k-points): 20 s on 16 vCPUs (Intel Xeon).", "r²SCAN+rVV10 single point (14 atoms, 96 k-points): 28 s on 16 vCPUs (Intel Xeon).", "Together these used 13 vCPU-minutes."]}}